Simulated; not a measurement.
{"formula": "Y6C2I7", "space_group": "C2/m", "property": "plasma frequency and Fermi velocity", "method": {"name": "r²SCAN+rVV10", "program": "The DFT code and BoltzTraP2 26.3.1", "known_error": "In our tests on 28 metals, its plasma frequencies missed the measured ones by 13% in the median and were mostly too high, most of all in the magnets Fe and FeSn, at 1.7 and 2.6 times the measured."}, "notes": ["BoltzTraP2 interpolated the bands from 414 irreducible k-points. The sums over the Fermi surface are at 300 K, without spin–orbit coupling. The plasma frequency is Drude's, unscreened. All electrons are taken to have one mean free path λ, which isn't calculated. Correlations that make electrons heavier are left out.", "These are the figures of the magnetic order that is given, and can change much with that order.", "The remaining notes are on the crystal's structure and ground state.", "Without a U, r²SCAN+rVV10 can turn an insulating oxide or halide with moments into a metal.", "r²SCAN+rVV10 can give a metal moments that are too large, or that the real one lacks, and can choose the wrong order."], "caution": "Some of these results are doubtful; see the notes after them.", "values": {"plasma_frequency_eV": 1.39, "rms_fermi_velocity_1e5_m_per_s": 2.78, "resistivity_times_mean_free_path_1e-16_ohm_m2": 79.8, "lowest_plasma_frequency_eV": 0.41, "highest_plasma_frequency_eV": 2.33, "resistivity_times_mean_free_path_along_best_axis_1e-16_ohm_m2": 29.7, "resistivity_times_mean_free_path_along_worst_axis_1e-16_ohm_m2": 649, "spin_polarisation_of_current_percent": -55}, "structure": {"cell": {"a": 21.613, "b": 3.918, "c": 12.439, "beta": 123.46}, "sites": [["Y", "4i", 0.1899, 0, 0.8698], ["Y", "4i", 0.2669, 0, 0.3231], ["Y", "4i", 0.3629, 0, 0.9423], ["C", "4i", 0.2203, 0, 0.1001], ["I", "2a", 0, 0, 0], ["I", "4i", 0.1063, 0, 0.5587], ["I", "4i", 0.3396, 0, 0.667], ["I", "4i", 0.4454, 0, 0.2289]], "relaxed_in": "r²SCAN+rVV10", "starting_structure": "a calculated one from the Materials Project"}, "ground_state": {"method": "r²SCAN+rVV10", "program": "dft", "energy_above_hull_meV_per_atom": 0, "magnetic_order": "ferromagnetic", "kind_of_order_is_decided_in_this_method": false}, "notes_on_the_results": {"notes": ["The plasma frequency is 2.33 eV along b, 0.48 at 24° from [101] and 0.41 at 11° from [10−1], with a root mean square of 1.39.", "The resistivity times λ is 29.7 × 10⁻¹⁶ Ω m² along b, 418 at 17° from the normal to the ab plane and 649 at 17° from a, with a harmonic mean of 79.8.", "The mean plasma frequency is 0.66 eV for the majority spin and 1.23 eV for the minority spin, which add in squares. In these sums the two spins have 0.15 and 0.14 states per eV and atom, with root-mean-square velocities of 1.83 and 3.53 × 10⁵ m/s. With one relaxation time, the current's spin polarisation is 55%, in favour of the minority spin.", "Its free electrons move almost only along one direction. Such a metal often opens a gap by a Peierls distortion, which needs a larger cell or less symmetry than the relaxation allows.", "The remaining notes are on the crystal's structure and ground state.", "The magnetic order is undecided, since the lowest states are too close to rank with confidence."]}, "run_times": {"this_property": ["r²SCAN+rVV10 single point with band energies, 5 runs (15 atoms, 216 k-points, spin-polarised): from 81 s (bands at 60 k-points) to 2.6 min (bands at 414 k-points) on 16 vCPUs (AMD EPYC), summing to 10 min.", "BoltzTraP2, band interpolation and Boltzmann transport, 3 runs (15 atoms, 6 bands): from 2 s (60 irreducible k-points) to 4 s (414 irreducible k-points) on 4 vCPUs (AMD EPYC), summing to 8 s.", "Together these used 2.8 vCPU-hours."]}}